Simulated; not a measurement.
{"formula": "Sc4Zn3Si", "space_group": "R-3m", "property": "electric field gradients and quadrupole couplings", "method": {"name": "r²SCAN", "program": "dft", "known_error": "In our tests on 74 crystals, 83 quadrupole couplings of various elements lay typically 10% from the measured ones, and within 25% four times in five, though small ones can be far off."}, "notes": ["The gradients are for atoms at rest. Vzz is the tensor's principal value of largest size. A coupling is the size of eQVzz/h, for the isotope's tabulated quadrupole moment Q (Stone, IAEA, INDC(NDS)-0833, 2021). A site's number counts its element's sites in the structure's order."], "caution": "Some of these results are doubtful; see the notes after them.", "values": {"sites": {"Sc1": {"Vzz_1e21_V_per_m2": -0.3, "asymmetry": 0.0, "Vzz_axis": "along c (towards a neighbouring Zn)", "isotope": "45Sc", "quadrupole_coupling_size_MHz": 1.58, "highest_NQR_line_MHz": 0.34}, "Sc2": {"Vzz_1e21_V_per_m2": 0.53, "asymmetry": 0.0, "Vzz_axis": "along c (along its bonds to Si and Zn)", "isotope": "45Sc", "quadrupole_coupling_size_MHz": 2.8, "highest_NQR_line_MHz": 0.6}, "Zn1": {"Vzz_1e21_V_per_m2": 0.17, "asymmetry": 0.0, "isotope": "67Zn", "quadrupole_coupling_size_MHz": 0.487, "highest_NQR_line_MHz": 0.146}, "Zn2": {"Vzz_1e21_V_per_m2": 1.34, "asymmetry": 0.0, "isotope": "67Zn", "quadrupole_coupling_size_MHz": 3.95, "highest_NQR_line_MHz": 1.19}, "Si": {"Vzz_1e21_V_per_m2": -0.34, "asymmetry": 0.0}}}, "structure": {"cell": {"a": 4.674, "c": 22.975}, "sites": [["Sc", "6c", 0, 0, 0.1266], ["Sc", "6c", 0, 0, 0.3772], ["Zn", "3a", 0, 0, 0], ["Zn", "6c", 0, 0, 0.2564], ["Si", "3b", 0, 0, 0.5]], "relaxed_in": "r²SCAN", "starting_structure": "a calculated one from the Alexandria database"}, "ground_state": {"method": "r²SCAN", "program": "dft", "energy_above_hull_meV_per_atom": 59, "magnetic_order": "none"}, "notes_on_the_results": {"notes": ["At Zn1, Zn2 and Si, a coarser mesh of k-points may change the gradient by up to a quarter, or by 0.04 × 10²¹ V/m² where it is small."]}, "run_times": {"this_property": ["r²SCAN single point with electric field gradients (8 atoms, 2,916 k-points): 15 s on 16 vCPUs (AMD EPYC).", "r²SCAN single point with electric field gradients (8 atoms, 1,372 k-points): 22 s on 4 vCPUs (AMD EPYC).", "Together these used 5.5 vCPU-minutes."]}}